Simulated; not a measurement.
{"fragment": "SiHCl3", "formula": "SiHCl3", "covered_by": "CO*, 10 in the cell, or 8.6 a nm²", "face": "NiSi(111)", "about": "Part of a network of reactions for the thermal atomic layer deposition of NiSi on itself. The slab was cut from the crystal at rev-vdW-DF2's lattice (a = 5.156, b = 3.364, c = 5.600 Å), and is 8.2 Å thick, with its lowest 57% of atoms held and Ni and Si outermost. In rev-vdW-DF2 it had the lowest surface energy, by only 1 to 3%, of 39 endings of 9 low-index faces that aren't polar, each in its smallest cell, at chemical potentials midway between those of the film's equilibria with its two neighbouring solids. In rev-vdW-DF2's tests of this slab with Cl, CO and an adatom, a finer k-mesh than the energies' moved an energy of adsorption by up to 0.01 eV (0.8%), a wider cell (where the site was the same) by 0.009 eV (0.7%), and more held layers by 0.03 eV (2.3%), where the percentages are of those energies' mean size.", "method": "Plane-wave PAW DFT in our DFT code. rev-vdW-DF2 made the structures and vibrations, from starts that learned potentials proposed, and r²SCAN+rVV10, optB88-vdW and RPBE are single points on those structures. optB88-vdW is close kin to rev-vdW-DF2, so their agreement shows little. RPBE has no dispersion, so it binds large fragments too weakly, to the slab and to each other. A star marks what is adsorbed. Energies are electronic, with no zero-point energy unless they say so. PET-MAD ran with D3 dispersion. The slab is Ni42Si48, with its lowest 51 atoms held, in a cell of 1.16 nm² by 27.5 Å, with a dipole correction. Its k-mesh is 2×2 shifted for structures and 3×3 shifted for energies, which are extrapolated from a Gaussian smearing of 0.2 eV. Each energy had a search for lower electronic states. rev-vdW-DF2's also tested for a magnet, and the other methods have spin only where it found one. In a bond or a structure the slab's atoms are marked (s) and the layer's (l), and z is from the slab's highest atom under the layer alone. Atoms count as bonded within 1.22 times the sum of their covalent radii plus 0.1 Å, and hollows of different stacking aren't told apart. Wavenumbers are with the slab held still, so by the reduced mass the stretch of a bond to one of its atoms is too low, by up to about half where that atom is much the lighter. The layer is held still too, so the stretch of a heavy atom's bond to one of its light atoms can be several times too low. The layer's copies are spectators, and whatever the equation names is added to them. Every structure has that same count, which stay whole on the slab but are arranged anew, and its energy is taken against the layer alone, as its own search arranged it, which needn't be the lowest way. What is added can squeeze the spectators into the rest of a small cell, which can cost more than on a wide face at this coverage. Only a metal atom that is added, bare or in a complex, may bond to spectators, and not if one of its ligands is their like. Any other bond to one counts as another species, and so as another step. Whether such a layer would form, or last at a process's temperature, isn't tested here.", "the_layer_alone_in_rev-vdW-DF2": {"copies_by_their_bonds": {"C to 1 Ni": 6, "C to 2 Si": 2, "C to 1 Ni and 3 Si; O to 1 Si": 2}, "it_rebuilds_the_face": "It moves atoms of the slab by up to about 0.8 Å."}, "known_errors": ["Against 9 binding energies of H, O and small molecules on Ru, Rh and Ir, derived from measurements, the mean absolute error was 0.33 eV (29% of the mean size) in rev-vdW-DF2, 0.49 (43%) in r²SCAN+rVV10, 0.33 (29%) in optB88-vdW and 0.29 (25%) in RPBE. In rev-vdW-DF2, all of them were too strong. RPBE's error is mostly that of NH₃ and two alkanes, which it binds too weakly or not at all. In rev-vdW-DF2, 7 differences between them of over 0.2 eV (0.61 on average) were 25% off, and 100% had the right sign. So rev-vdW-DF2 missed our pass mark (0.2 eV and 25%, with differences under 50% off and 85% right in sign). Trends between faces are barely tested. No measured case had a halogen, a precursor or a large ligand, or was on Mo or a compound.", "That check is of clean faces. Among spectators only two values were checked, water's binding among O on Ru and CO's barrier to burning among O on Rh (with 0.44 of a layer, against the measured 0.5), and the mean absolute error was 0.18 eV (20% of the mean size) in rev-vdW-DF2, 0.33 (37%) in r²SCAN+rVV10, 0.18 (21%) in optB88-vdW and 0.27 (30%) in RPBE. These are too few for a pass.", "A lower arrangement may exist. A fragment that is no step's reactant has seldom had such a start.", "Of 161 random states and tops on covered faces, a search twice as long from another seed found one lower by over 0.1 eV for 29 (18%), by 1.12 eV at most, and only a higher one for 25. It found one for 1 of the 2 that had none.", "In 14 random cases with no spin in the narrower cells, VASP's r²SCAN+rVV10 gave the saddles' heights over their two ends within 0.008 eV of this program's on average (1.0% of their mean size), and 0.04 eV at worst."], "search": "The learned potential PET-MAD relaxed 112 starts, and then 96 changes to the lowest. The starts brought the free molecule down onto the layer or into a hole in it, or took its poses from the clean face, so a lower form may lie behind a barrier. Some were set aside, as two spectators came within bonding distance (8 starts); one of the slab's atoms left its site (1 start). Another learned potential relaxed the lowest again. DFT relaxed 5 of the proposed structures.", "reaction": "SiHCl3(g) → SiHCl3*", "its_energy_eV": {"covered": {"rev-vdW-DF2": -0.38, "r²SCAN+rVV10": -0.42, "optB88-vdW": -0.54, "RPBE": 0.36, "range": "0.90 eV, 212% of their mean size (0.16 eV without RPBE)", "signs": "differ, but only by RPBE's"}, "clean": {"rev-vdW-DF2": -0.4, "r²SCAN+rVV10": -0.42, "optB88-vdW": -0.5, "RPBE": 0.21}}, "rise_from_the_clean_face_eV": {"rev-vdW-DF2": 0.03, "r²SCAN+rVV10": 0.0, "optB88-vdW": -0.05, "RPBE": 0.15, "range": "0.20 eV, of values near zero (0.08 eV without RPBE)", "signs": "differ, but only by RPBE's"}, "in_rev-vdW-DF2": {"bonded": "it lies clear of the slab", "bonded_on_the_clean_face": "no bond to the slab", "bonds_to_the_slab_Å": "none, and the nearest contact is 3.57 Å", "own_bonds_Å": {"Cl1–Si2": 2.04, "Si2–H3": 1.47, "Si2–Cl4": 2.07, "Si2–Cl5": 2.04}, "bader_charge_e": 0.02, "bader_charges_e": {"Cl1": -0.72, "Si2": 2.8, "H3": -0.6, "Cl4": -0.74, "Cl5": -0.71}, "work_function_eV": {"the_layer_alone": 5.61, "with_it": 5.36}, "wavenumbers_cm-1": "17 19 26 39 42 85 164 169 238 465 552 579 764 772 2240", "to_the_nearest_spectators_Å": ["Cl4–C(l) 3.35", "Cl4–C(l) 3.41", "Cl5–O(l) 3.43"], "structure_Å": "Cl1 0.00 0.00 5.85; Si2 -0.95 1.34 4.65; H3 -2.28 1.67 5.19; Cl4 -1.20 0.47 2.79; Cl5 0.17 3.03 4.45; C(l) -4.40 0.77 1.84; C(l) 2.02 0.54 1.67; O(l) 0.28 3.63 1.08"}, "notes_on_the_results": {"doubts": ["SiHCl3*, with the layer, moves an atom of the slab by about 0.9 Å, so it doesn't simply lie on the face as that was cut."]}, "run_times": ["a search for a fragment's layers with the learned potential PET-MAD (132 atoms): 4,384 s on 16 vCPUs (AMD EPYC).", "anneals by molecular dynamics, and relaxations with a learned potential, and not DFT (110 atoms): 133 s on one shared H100.", "relaxations with a learned potential, and not DFT, 2 runs (110 to 115 atoms): 1 to 2 s each on one shared H100.", "rev-vdW-DF2 relaxation of a slab in our DFT code, 9 runs (110 to 115 atoms): 96 to 462 s each on 16 vCPUs (AMD EPYC, Intel Xeon).", "rev-vdW-DF2 single point on a slab in our DFT code, with a search for lower electronic states, 4 runs (110 to 115 atoms): 45 to 464 s each on 16 vCPUs (AMD EPYC, Intel Xeon).", "a search for a fragment's poses with the learned potential PET-MAD (95 atoms): 574 s on 16 vCPUs (AMD EPYC).", "a search for a fragment's poses among spectators with the learned potential PET-MAD (115 atoms): 682 s on 16 vCPUs (AMD EPYC).", "r²SCAN+rVV10 single point on a slab in our DFT code, with a search for lower electronic states, 2 runs (110 to 115 atoms): 182 to 196 s each on 16 vCPUs (AMD EPYC).", "optB88-vdW single point on a slab in our DFT code, with a search for lower electronic states, 2 runs (110 to 115 atoms): 91 to 102 s each on 16 vCPUs (AMD EPYC, Intel Xeon).", "RPBE single point on a slab in our DFT code, with a search for lower electronic states, 2 runs (110 to 115 atoms): 96 to 212 s each on 16 vCPUs (Intel Xeon).", "rev-vdW-DF2 force constants of an adsorbate by finite differences in our DFT code (115 atoms): 1,184 s on 16 vCPUs (Intel Xeon)."]}